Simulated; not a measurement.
{"conductor": "Ru (hcp)", "boundary": "(22-49)[1-100] symmetric tilt boundary", "disorientation_deg": 70, "series": ["The resistance of grain boundaries in Ru (hcp): symmetric tilt about [1-100]", "The resistance of the (22-49)[1-100] symmetric tilt boundary in hcp conductors"], "method": "Landauer transmission at zero bias between two semi-infinite perfect crystals, from plane-wave PAW DFT in our DFT code, in r²SCAN, PBEsol and LAK (the meta-GGA of Lebeda, Aschebrock and Kümmel), all on one structure. The junction's potential comes from a slab of 246 atoms, with about 15 Å or more of each crystal, k-points that span 38 Å or more, a Gaussian smearing of 0.1 eV and no search for lower electronic states. Each crystal's potential comes from a bulk run of its own. The plane waves fade out smoothly around 450 eV in r²SCAN, 360 eV in PBEsol and 570 eV in LAK. The conductance per area, G, is averaged over the electrons' energies at 300 K, with the atoms at rest, and is summed over 311 inequivalent k-points in r²SCAN, which the program refined. With G₁ and G₂ the perfect crystals' ballistic conductances, the specific resistance is 1/G − (1/G₁ + 1/G₂)/2, a formula that takes the arriving electrons' directions to be randomised. 1 fΩ m² is 10⁻¹⁵ Ω m². In r²SCAN, PBEsol and LAK we left out the program's second self-consistent run, at 300 K and on refined k-points.", "structure_found_by": "The clean boundary is flat, ordered and at 0 K. 1,535 trials on interatomic potentials, ranked by the learned potential PET-MAD, proposed its forms. r²SCAN relaxed the best in a periodic bicrystal, whose boundaries are about 12 Å apart, and this is the lowest that ended soundly, or the simplest that ties with it. It was then set between two perfect crystals at r²SCAN's lattice, which were held at the offset of that bicrystal's grains, and r²SCAN relaxed the 18 Å between them again, in a slab with about 7 Å or more of each.", "tests": "On 15 ordered grain boundaries in 11 conductors, 25 Å of each crystal in the slab changed the resistance by at most 0.5%. Relaxing a region about 10 Å thicker around each of those boundaries changed its resistance by at most 2%. As a second code, SIESTA with TBtrans repeated 200 of our smaller ordered boundaries in PBEsol, on the same structures and by the same formula. Of those, 95 had a guest, and 183 were drawn at random. It gave no result on 2 more. Our DFT code's whole resistance differed from SIESTA's by a median 1.3%, and by at most 20%.", "lab_check": "This method missed its lab check. As a share of what measured polycrystals show for each boundary crossed, which is itself uncertain by up to twofold, the median resistance of clean coincidence boundaries was about 90% in Al, 20% in Cu and 20% in Ni. Against less certain measurements it was about 50% in Au and 80% in Mo. Aluminium's coherent twin resisted 9 times as much as in its one measurement, in each of two programs. Earlier studies by this method missed too, as real boundaries in bulk metals resisted more than the calculated ones.", "doubts": ["Some of these results are doubtful; see the notes after them."], "results": {"r²SCAN": {"specific_resistance_fOhm_m2": 0.691, "conductance_per_fOhm_m2": 0.7952, "perfect_crystal's_ballistic_conductance_per_fOhm_m2": 1.77, "percent_of_channels_reflected": 54.9, "program's_estimate_of_the_k_sum's_error_in_the_conductance_percent": 0.8}, "PBEsol": {"specific_resistance_fOhm_m2": 0.694, "conductance_per_fOhm_m2": 0.7916, "perfect_crystal's_ballistic_conductance_per_fOhm_m2": 1.76, "percent_of_channels_reflected": 54.9, "program's_estimate_of_the_k_sum's_error_in_the_conductance_percent": 0.9}, "LAK": {"specific_resistance_fOhm_m2": 0.695, "conductance_per_fOhm_m2": 0.794, "perfect_crystal's_ballistic_conductance_per_fOhm_m2": 1.77, "percent_of_channels_reflected": 55.2, "program's_estimate_of_the_k_sum's_error_in_the_conductance_percent": 0.9}}, "range_across_methods_as_percent_of_their_mean": 0.5, "resistivity_that_one_such_boundary_across_a_line_every_10_nm_would_add_uOhm_cm": {"r²SCAN": 6.91, "PBEsol": 6.94, "LAK": 6.95}, "copper_calculated_likewise": {"boundary": "Σ5 (210)[001] symmetric tilt boundary", "specific_resistance_fOhm_m2": {"r²SCAN": 0.142, "PBEsol": 0.14, "LAK": 0.146}, "this_boundary's_over_that": {"r²SCAN": 4.9, "PBEsol": 5.0, "LAK": 4.8}}, "the_boundary": {"about": "In r²SCAN, for the clean boundary in the periodic bicrystal. A bond joins atoms within 3.24 Å. An atom is disturbed if its neighbours lie, as a root mean square, over a tenth of the shortest bond from their places in either grain.", "lattice_constants_A": [2.704, 2.704, 4.262], "energy_J_m2": 2.212, "excess_volume_A3_per_A2": 0.31, "repeat's_area_A2": 69.6, "the_boundary's_plane_is": "no mirror or glide plane", "disturbed_atoms_per_nm2": 33.1, "net_bonds_missing_per_nm2": 15.8, "shortest_distances_A": {"bicrystal": {"Ru–Ru": 2.28}, "bulk": {"Ru–Ru": 2.64}}}, "its_electrons": {"method": "r²SCAN", "percent_reflected_at_0.15_eV_below_the_Fermi_level_at_it_and_0.15_eV_above": [55, 55, 54], "least_and_most_Bader_charge_e": {"between_the_crystals": {"Ru": [-0.04, 0.03]}, "in_the_lower_crystal": {"Ru": 0.0}}}, "structure": {"repeat_in_the_plane_A": [[4.6836, 0.0, 0.0], [-2.3418, 14.8574, 0.0]], "lower_crystal": {"fills_the_heights_below_A": 3.277, "vectors_A": [[4.6836, 0.0, 0.0], [2.3418, 14.8574, 0.0], [0.0, -6.875, 0.3879]], "atoms_A": [["Ru", -1.948, 12.56, 6.089], ["Ru", -0.387, 11.337, 7.835]]}, "atoms_between_A": [["Ru", 2.741, 1.25, 3.375], ["Ru", 1.952, 12.669, 3.572], ["Ru", 0.393, 9.229, 3.774], ["Ru", 1.955, 5.797, 3.961], ["Ru", 0.395, 2.356, 4.147], ["Ru", -0.386, 13.782, 4.345], ["Ru", 2.736, 10.346, 4.536], ["Ru", -0.387, 6.906, 4.727], ["Ru", 2.74, 3.467, 4.918], ["Ru", 4.293, 0.017, 5.134], ["Ru", 0.398, 11.446, 5.322], ["Ru", 1.957, 8.021, 5.514], ["Ru", 0.39, 4.586, 5.688], ["Ru", 1.963, 1.143, 5.876], ["Ru", -1.952, 12.554, 6.081], ["Ru", -0.393, 9.117, 6.296], ["Ru", 2.74, 5.696, 6.478], ["Ru", 4.29, 2.239, 6.65], ["Ru", 0.391, 13.663, 6.885], ["Ru", 1.962, 10.236, 7.06], ["Ru", 0.379, 6.791, 7.246], ["Ru", 1.978, 3.366, 7.42], ["Ru", -1.924, 14.76, 7.639], ["Ru", -0.407, 11.323, 7.829], ["Ru", 2.733, 7.911, 8.064], ["Ru", -0.382, 4.466, 8.234], ["Ru", 2.733, 1.006, 8.427], ["Ru", 1.965, 12.441, 8.628], ["Ru", 0.414, 8.995, 8.812], ["Ru", 1.916, 5.588, 8.96], ["Ru", 0.453, 2.13, 9.071], ["Ru", -0.385, 13.534, 9.459], ["Ru", 2.71, 10.125, 9.647], ["Ru", -0.358, 6.689, 9.819], ["Ru", 2.677, 3.276, 9.955], ["Ru", 1.948, 14.671, 10.106], ["Ru", 0.427, 11.168, 10.235], ["Ru", 1.928, 7.83, 10.652], ["Ru", 0.42, 4.438, 10.804], ["Ru", 2.034, 0.913, 11.004], ["Ru", 2.444, 12.388, 11.248], ["Ru", -0.403, 8.852, 11.288], ["Ru", 2.746, 5.471, 11.375], ["Ru", 4.317, 2.069, 11.404], ["Ru", -0.405, 11.131, 12.499], ["Ru", 2.056, 9.836, 12.539], ["Ru", 0.391, 6.542, 12.546], ["Ru", 1.944, 3.109, 12.551], ["Ru", -1.961, 14.59, 12.542], ["Ru", 0.389, 13.598, 12.926], ["Ru", 4.28, 2.084, 13.685], ["Ru", 2.732, 5.503, 13.721], ["Ru", -0.38, 8.933, 13.799], ["Ru", 2.614, 12.389, 13.928], ["Ru", 1.966, 0.994, 14.147], ["Ru", 0.408, 4.46, 14.296], ["Ru", 1.933, 7.865, 14.445], ["Ru", 0.429, 11.253, 14.805], ["Ru", 1.908, 14.68, 14.948], ["Ru", 2.669, 3.317, 15.145], ["Ru", -0.367, 6.726, 15.267], ["Ru", 2.713, 10.151, 15.456], ["Ru", -0.405, 13.58, 15.655], ["Ru", 0.43, 2.165, 16.023], ["Ru", 1.907, 5.633, 16.135], ["Ru", 0.419, 9.045, 16.277], ["Ru", 1.958, 12.475, 16.479], ["Ru", 2.722, 1.062, 16.693], ["Ru", -0.391, 4.518, 16.868], ["Ru", 2.73, 7.951, 17.028], ["Ru", -0.405, 11.367, 17.254], ["Ru", -1.948, 14.804, 17.46], ["Ru", 1.962, 3.413, 17.679], ["Ru", 0.373, 6.844, 17.847], ["Ru", 1.954, 10.279, 18.035], ["Ru", 0.386, 13.71, 18.227], ["Ru", 4.28, 2.291, 18.449], ["Ru", 2.732, 5.742, 18.615], ["Ru", -0.395, 9.165, 18.794], ["Ru", -1.955, 12.593, 19.007], ["Ru", 1.95, 1.186, 19.22], ["Ru", 0.382, 4.635, 19.408], ["Ru", 1.95, 8.067, 19.582], ["Ru", 0.391, 11.493, 19.773], ["Ru", 4.287, 0.064, 19.97], ["Ru", 2.728, 3.517, 20.18], ["Ru", -0.393, 6.958, 20.367], ["Ru", 2.73, 10.392, 20.555], ["Ru", -0.395, 13.824, 20.748], ["Ru", 0.387, 2.401, 20.943], ["Ru", 1.947, 5.847, 21.133], ["Ru", 0.388, 9.281, 21.324]], "upper_crystal": {"fills_the_heights_above_A": 21.432, "vectors_A": [[-4.6836, 0.0, 0.0], [-2.3418, -14.8574, 0.0], [0.0, 6.875, 0.3879]], "atoms_A": [["Ru", 4.29, 2.297, 18.426], ["Ru", 2.728, 3.52, 20.171]]}}, "notes_on_the_results": {"doubts": ["In the transmission's longer slab r²SCAN leaves a force of 0.21 eV/Å on a relaxed atom."]}, "run_times": ["r²SCAN relaxation between two leads, in our DFT code (164 atoms): 31 s on one H100.", "r²SCAN transmission in our DFT code (246 atoms): 576 s on one H100.", "PBEsol transmission in our DFT code (246 atoms): 482 s on one H100.", "LAK transmission in our DFT code (246 atoms): 733 s on one H100."]}